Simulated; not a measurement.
{"formula": "VWP4", "space_group": "Cm", "property": "magnetic moments under pressure", "method": {"name": "r²SCAN, from cells of slightly less and more volume with the shape and atoms relaxed, at 0 K", "program": "dft", "known_error": "In our tests of r²SCAN on three strongly magnetic metals, the net moment's fall with pressure was within 12% of the measured one in two of them, but three times too small in YFe₂, and in 29 crystals whose d ln m/d ln V was 1 or more, another meta-GGA found no magnetic order in half, and typically differed by a factor of two in the rest."}, "notes": ["The values leave out spin–orbit coupling."], "caution": "The crystal's structure or ground state is in some doubt; see the notes after the results.", "structure": {"cell": {"a": 8.482, "b": 3.166, "c": 7.292, "beta": 119.2}, "sites": [["V", "2a", 0, 0, 0], ["W", "2a", 0.3172, 0, 0.4045], ["P", "2a", 0.0211, 0, 0.6812], ["P", "2a", 0.302, 0, 0.7369], ["P", "2a", 0.5572, 0, 0.2954], ["P", "2a", 0.7567, 0, 0.101]], "relaxed_in": "r²SCAN", "starting_structure": "a guess, made by putting other elements into another crystal's structure, and relaxing or resizing it with learned potentials"}, "values": {"log_moment_slope_with_log_volume": 6.27, "hydrostatic_bulk_modulus_GPa": 169}, "ground_state": {"method": "r²SCAN", "program": "dft", "energy_above_hull_meV_per_atom": 10, "magnetic_order": "ferromagnetic"}, "notes_on_the_results": {"notes": ["With 2% less and more volume (steps of 0.02 in ln V), and the shape and atoms relaxed, in the same magnetic order, the pressure changes by +3.53 and −3.23 GPa, which is a bulk modulus of 169 GPa. Each 1% of volume changes a by 0.31%, b by 0.41% and c by 0.29%, and the angles too.", "The integral of the spin density's size, which is 0.13 μB per atom, changes by −13.01% when squeezed and by +12.07% when stretched, so d ln m/d ln V is 6.27. The net moment changes by −0.063 and +0.054 μB per formula unit.", "The remaining notes are on the crystal's structure and ground state.", "DFT often gives a metal weak moments that the real one lacks, so this one's may not be real."]}, "run_times": {"this_property": ["r²SCAN relaxation in a fixed cell, 9 runs (6 atoms, 1,080 k-points, spin-polarised): from 29 s (2 steps) to 66 s (3 steps) on 16 vCPUs (AMD EPYC), summing to 6.8 min."]}}